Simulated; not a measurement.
{"formula": "ZnBeS2", "space_group": "P3m1", "property": "phonon spectrum", "method": {"name": "harmonic phonons by finite displacements in r²SCAN", "program": "The DFT code for the forces and phonopy 4.13 for the interpolation, with our own scripts for the force constants and sums", "known_error": "In our tests of r²SCAN on insulators without moments, the highest optical frequency at Γ, without any longitudinal shift, was typically 1.3% from the measured one (91 crystals) and the entropy at 298 K 1.2% (62), with nine in ten within about 6 and 4%, but one soft polar mode was 30% too low."}, "notes": ["The force constants are from frozen waves at 13 distinct wavevectors, on a superlattice that is at least 14 Å across.", "The LO–TO splitting is from Born charges and ε∞ found by perturbation theory with r²SCAN.", "The optical frequencies at Γ are without the shift of the longitudinal modes.", "The sums over the modes are given whether or not the crystal survives to each temperature, and leave out anharmonicity and thermal expansion.", "An instability between the calculated wavevectors could be missed, as could a weak one to a uniform strain.", "The Debye temperature is that of a Debye spectrum with the same mean frequency, and can lie far from the usual one, which rests on the sound waves.", "The dispersion's lines are in the reciprocal axes of the conventional cell, and run from Γ up to the wave that doubles the primitive cell. A point with * is interpolated, which is least sure for the lowest branches, and can make a real mode imaginary. At ζ = 0 the longitudinal modes have their shift for that direction.", "The remaining notes are on the crystal's structure and ground state.", "The gap in r²SCAN is typically 20 to 30% too narrow, by our tests."], "caution": "The crystal's structure or ground state is in some doubt; see the notes after the results.", "structure": {"cell": {"a": 3.62, "c": 5.992}, "sites": [["Zn", "1a", 0, 0, 0], ["Be", "1b", "1/3", "2/3", 0.4965], ["S", "1a", 0, 0, 0.3864], ["S", "1b", "1/3", "2/3", 0.8468]], "relaxed_in": "r²SCAN", "starting_structure": "a calculated one from the Alexandria database"}, "values": {"has_imaginary_modes": false, "highest_frequency_cm-1": 625, "optical_frequencies_at_gamma_cm-1": [115, 115, 271, 309, 309, 364, 444, 444, 561], "highest_longitudinal_frequency_at_gamma_cm-1": 625, "frequencies_at_zone_boundary_cm-1": {"A": [66, 66, 108, 108, 161, 244, 308, 308, 372, 443, 443, 625], "M": [79, 122, 163, 195, 280, 310, 325, 333, 377, 400, 485, 537], "L": [88, 107, 143, 201, 274, 319, 331, 339, 371, 396, 481, 565]}, "dispersion_cm-1": {"(ζ, 0, 0)": {"ζ = 0": [0, 0, 0, 115, 117, 271, 309, 321, 364, 444, 522, 561], "ζ = 1/8*": [42, 45, 81, 128, 153, 271, 313, 327, 364, 437, 521, 553], "ζ = 1/4": [68, 86, 130, 160, 220, 275, 322, 331, 368, 419, 509, 543], "ζ = 3/8*": [77, 114, 154, 186, 268, 294, 327, 330, 375, 404, 493, 539], "ζ = 1/2": [79, 122, 163, 195, 280, 310, 325, 333, 377, 400, 485, 537]}, "(ζ, ζ, 0)": {"ζ = 0": [0, 0, 0, 115, 117, 271, 309, 321, 364, 444, 522, 561], "ζ = 1/6*": [89, 96, 133, 185, 229, 278, 323, 336, 368, 421, 507, 529], "ζ = 1/4": [111, 121, 155, 237, 267, 295, 316, 353, 370, 408, 486, 514], "ζ = 1/3*": [119, 127, 162, 269, 273, 304, 305, 362, 369, 401, 474, 509], "ζ = 1/2": [79, 122, 163, 195, 280, 310, 325, 333, 377, 400, 485, 537]}, "(0, 0, ζ)": {"ζ = 0": [0, 0, 0, 115, 115, 296, 309, 309, 365, 444, 444, 625], "ζ = 1/8*": [23, 23, 52, 114, 114, 291, 309, 309, 366, 444, 444, 625], "ζ = 1/4": [44, 44, 101, 112, 112, 276, 309, 309, 369, 444, 444, 625], "ζ = 3/8*": [60, 60, 110, 110, 142, 256, 308, 308, 371, 443, 443, 625], "ζ = 1/2": [66, 66, 108, 108, 161, 244, 308, 308, 372, 443, 443, 625]}}, "density_of_states": {"bin_width_cm-1": 40, "percent_of_modes": [0, 3, 14, 10, 4, 4, 9, 8, 14, 9, 7, 1, 8, 5, 2, 0]}, "mean_frequency_cm-1": 295, "mean_frequency_by_element_cm-1": {"Zn": 164, "Be": 444, "S": 285}, "debye_temperature_of_the_mean_frequency_K": 565, "widest_gap_cm-1": 19, "branch_groups": [{"branches": 9, "range_cm-1": [0, 377], "kinetic_energy_percent": {"S": 62, "Zn": 33}}, {"branches": 3, "range_cm-1": [396, 625], "kinetic_energy_percent": {"Be": 85, "S": 15}}], "zero_point_energy_meV_per_atom": 54.8, "vibrational_free_energy_meV_per_atom": {"50 K": 55, "100 K": 53, "200 K": 42, "298 K": 23, "600 K": -73, "1000 K": -258}, "vibrational_entropy_J_per_K_mol_atoms": {"50 K": 1.5, "100 K": 5.6, "200 K": 14.7, "298 K": 22.3, "600 K": 38.0, "1000 K": 50.3}, "isochoric_heat_capacity_J_per_K_mol_atoms": {"50 K": 3.4, "100 K": 9.0, "200 K": 17.1, "298 K": 20.7, "600 K": 23.7, "1000 K": 24.5}, "isochoric_specific_heat_at_298_K_J_per_g_K": 0.597, "mean_on_site_force_constant_N_per_m": {"Zn": 138, "Be": 112, "S": 173}, "rms_displacement_along_one_axis_at_298_K_Å": {"Zn": 0.094, "Be": 0.094, "S": 0.081}, "rms_displacement_along_one_axis_at_0_K_Å": {"Zn": 0.045, "Be": 0.07, "S": 0.048}, "rms_displacement_by_axis_at_298_K_Å": {"Zn": {"c": 0.089, "perpendicular to c": 0.096}, "Be": {"c": 0.091, "perpendicular to c": 0.096}, "S": {"c": 0.077, "perpendicular to c": 0.082}}}, "ground_state": {"method": "r²SCAN", "program": "dft", "energy_above_hull_meV_per_atom": 56, "magnetic_order": "none"}, "notes_on_the_results": {"notes": ["The zone's boundary is listed only where a wave doubles the cell. The softest mode there has 68% of its kinetic energy on Zn and 30% on S, and moves the atoms mostly perpendicular to c. Zn moves furthest.", "The remaining notes are on the crystal's structure and ground state.", "Another structure of this formula, one from the Materials Project in space group R3m, lies 5 meV per atom below the crystal."]}, "run_times": {"this_property": ["r²SCAN single point, 99 runs: from 5 s (4 atoms, 192 k-points) to 23 s (16 atoms, 48 k-points) on 4 vCPUs, summing to 24 min.", "r²SCAN DFPT permittivity and Born charges with their ground state (4 atoms, 196 k-points, further k-points of its own for the field's response): 16 s on 4 vCPUs (AMD EPYC).", "phonopy, phonon spectrum and thermal properties from given force constants (4 atoms): 2 s on 4 vCPUs (AMD EPYC).", "phonopy, phonon density of states from given force constants (4 atoms): 2 s on 4 vCPUs (AMD EPYC).", "phonopy, phonon dispersion from given force constants (4 atoms): 2 s on 4 vCPUs (AMD EPYC).", "Together these used 98 vCPU-minutes."]}}